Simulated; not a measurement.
{"formula": "Ti2AlN", "space_group": "R3m", "property": "relaxed structure and formation energy", "method": {"name": "r²SCAN", "program": "dft", "known_error": "On compounds other than oxides and halides in our tests, it missed measured formation enthalpies by 0.06 eV per atom and volumes by 1.6% on average. Its competing phases and elements may have used one too. Put on one zero, their energies agreed within 0.13 meV per atom in nine of ten, but about one magnetic run in fifty ended in another state."}, "notes": ["A learned potential took the relaxation's first steps, and DFT finished it. No distortion of lower symmetry was looked for, except any that an order of spins or orbitals brings, so the crystal may be unstable against one.", "The hull is built from a list of measured and predicted phases of these elements, in the same method. Most of those were relaxed by a learned potential and then loosely by DFT, which in a few left the potential's cell as it was.", "In our tests the cohesive energies of 22 transition metals missed by 0.4 eV per atom on average, and a compound carries its elements' errors in proportion.", "The states at the Fermi level are averaged over about 0.1 eV.", "A label such as Ti1 counts that element's sites, in the structure's order.", "The formation energy is relative to ω-Ti (lower in r²SCAN than its usual form), fcc Al and N₂ molecules."], "structure": {"cell": {"a": 2.968, "c": 20.575}, "sites": [["Ti", "3a", 0, 0, 0], ["Ti", "3a", 0, 0, 0.2196], ["Al", "3a", 0, 0, 0.4425], ["N", "3a", 0, 0, 0.6105]], "relaxed_in": "r²SCAN", "before_relaxation": {"source": "a calculated one from the Alexandria database", "space_group": "R3m", "cell": {"a": 2.987, "c": 20.602}, "sites": [["Ti", "3a", 0, 0, 0], ["Ti", "3a", 0, 0, 0.2195], ["Al", "3a", 0, 0, 0.4425], ["N", "3a", 0, 0, 0.6103]]}}, "values": {"formation_energy_eV_per_atom": -1.263, "energy_above_hull_meV_per_atom": 25, "cohesive_energy_eV_per_atom": 5.7, "band_gap_eV": 0.0, "states_at_fermi_level_per_eV_per_atom": 0.43, "unenhanced_sommerfeld_coefficient_mJ_per_K2_per_mol_of_atoms": 1.01, "density_g_per_cm3": 4.34, "volume_Å3_per_atom": 13.08, "magnetic_order": "none", "dimensions_of_bonding": 3, "is_polar": true, "nearest_neighbours_Å": {"Ti–N": 2.07, "Ti–Al": 2.82}, "neighbours": {"Ti1": "3 N at 2.07 Å, 3 Al at 2.82 Å and 9 Ti (3 at 2.90 and 6 at 2.97 Å)", "Ti2": "3 N at 2.08 Å, 3 Al at 2.85 Å and 9 Ti (3 at 2.90 and 6 at 2.97 Å)", "Al": "6 Ti (3 at 2.82 and 3 at 2.85 Å) and 6 Al at 2.97 Å [anticuboctahedron]", "N": "6 Ti (3 at 2.07 and 3 at 2.08 Å) [NTi₆ octahedron]"}, "lowest_mixture_of_other_formulas": [{"formula": "AlTi4N3", "space_group": "P6_3/mmc", "share_of_atoms": 0.5, "formation_energy_eV_per_atom": -1.639, "structure_is_from": "the Materials Project"}, {"formula": "Ti3AlN", "space_group": "Cmcm", "share_of_atoms": 0.312, "formation_energy_eV_per_atom": -1.087, "structure_is_by_analogy": true}, {"formula": "TiAl2", "space_group": "I4_1/amd", "share_of_atoms": 0.188, "formation_energy_eV_per_atom": -0.471, "structure_is_from": "the Materials Project"}], "energy_above_that_mixture_meV_per_atom": -15}, "measured": ["Measured on Ti2AlN (MAX phase, P63/mmc): Sommerfeld coefficient 1.48 mJ/(K²·mol of atoms) (low-temperature heat capacity).", "Measured on Ti2AlN (MAX phase, P63/mmc): band gap 0 eV (a metal, no gap).", "Measured on Ti2AlN (H phase, P63/mmc): density 4.31 g/cm³ (298 K, from X-ray lattice parameters).", "Measured on Ti2AlN (P63/mmc): density 4.31 g/cm³ (ceramic).", "Measured on Ti2AlN (H phase, P63/mmc): density 4.3 g/cm³ (from X-ray lattice parameters)."], "notes_on_the_results": {"notes": ["Through its 3 N, each Ti shares edges with 3 Ti, and corners with 9 Ti (Ti–N–Ti 91 to 179°). That count leaves out Al.", "The crystal lies 25 meV per atom above another structure of this formula, one from the Materials Project in space group P6_3/mmc. That structure has a formation energy of −1.288 eV per atom and 13.1 Å³ per atom, and is listed with 8 atoms in its primitive cell. On its own mesh of k-points, that structure's gap is zero in r²SCAN. The Materials Project or the COD lists a sample in that space group.", "No lower state came from starting with parallel spins."]}, "run_times": {"relaxation_and_ground_state": ["The learned potential PET-MAD, first guess at the structure, which DFT may not use (4 atoms): 17 s on 4 vCPUs (AMD EPYC).", "r²SCAN single point, 4 runs (4 atoms): from 5 s (722 k-points, light settings) to 9 s (722 k-points, spin-polarised, light settings) on 4 vCPUs (AMD EPYC), summing to 28 s.", "r²SCAN relaxation (4 atoms, 784 k-points, 6 steps): 8 s on 4 vCPUs (AMD EPYC).", "r²SCAN relaxation (4 atoms, 5,324 k-points, 5 steps): 14 s on 16 vCPUs (AMD EPYC).", "r²SCAN single point with band energies (4 atoms, 1,024 k-points, bands at 438 k-points): 9 s on 4 vCPUs (AMD EPYC).", "Together these used 7.9 vCPU-minutes."]}}